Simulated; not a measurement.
{"formula": "CaCoOS", "space_group": "P6_3mc", "property": "refractive index and optical absorption", "method": {"name": "r²SCAN by independent particles, moved to HSE06's gap, without excitons, local fields, phonons or spin–orbit coupling", "program": "dft", "known_error": "We have no test on magnets, and in our tests on 54 other crystals with direct gaps over 1.2 eV, it missed the refractive index measured below the gap by 3% on average."}, "notes": ["The onsets share the error of HSE06's gap. In our tests on 44 magnetic insulators of 3d metals, HSE06 missed the measured gap, mostly an edge of absorption, by 0.7 eV on average, and was usually too wide.", "The remaining notes are on the crystal's structure and ground state.", "r²SCAN can choose the wrong magnetic order, or give one to a crystal that really has none."], "caution": "Some of these results are doubtful; see the notes after them.", "values": {"refractive_index_at_long_wavelengths": 2.16, "electronic_permittivity": 4.68, "refractive_index_at_589_nm": 2.26, "refractive_index_at_589_nm_by_polarisation": {"across c": 2.33, "along c": 2.11}, "birefringence_at_long_wavelengths": 0.178, "birefringence_at_589_nm": 0.23, "abbe_number": 15, "onset_of_direct_absorption_at_1_per_μm_eV": 3.37, "onset_above_band_gap_eV": 0.04, "onset_of_direct_absorption_at_10_per_μm_eV": 3.59, "direct_absorption_at_589_nm_per_μm": 0, "efficiency_of_an_ideal_solar_cell_0.5_μm_thick_by_direct_absorption_percent": 1.9}, "structure": {"cell": {"a": 3.744, "c": 10.954}, "sites": [["Ca", "2b", "1/3", "2/3", 0], ["Co", "2a", 0, 0, 0.2341], ["O", "2a", 0, 0, 0.0641], ["S", "2b", "1/3", "2/3", 0.307]], "relaxed_in": "r²SCAN", "starting_structure": "a calculated one from the Open Quantum Materials Database"}, "ground_state": {"method": "r²SCAN", "program": "dft", "energy_above_hull_meV_per_atom": 0, "magnetic_order": "antiferromagnetic"}, "notes_on_the_results": {"notes": ["Every transition is moved up by 2.03 eV, which makes the least direct gap 3.35 eV, as in HSE06. That is also its band gap, to within 0.02 eV.", "The transition across r²SCAN's least direct gap is weak: its Kane energy 2|p|²/m is 0.01 eV, as a mean over polarisations (0.02 across c and 0.00 along c). Several states lie at each end, and the Kane energy is summed over those at one end. No transition at that point up to 3.0 eV higher has a mean Kane energy of 1 eV.", "The polarisations' onsets lie close together: their spread, from where one reaches 1 per μm to where all do, is 0.05 eV.", "Up to 10 eV, the mean ε₂, smoothed, has peaks of 3.2 at 3.9 eV, 3.3 at 4.7 eV and 5.5 at 8.9 eV.", "The shift exceeds the gap that it corrects, so the strength of the absorption near the edge is uncertain. Where that absorption is strong, the index is uncertain too, even at long wavelengths. In a magnet one shift for all transitions is crude, and those within an ion's own shell, which colour many such crystals, are missing. Its magnetic order, with its orbitals, has less symmetry than the given structure, and so adds to any difference between polarisations. Domains, or warmth, would average that part out.", "The order of its spins splits polarisations that the given structure makes alike, so the spread of the onsets is unsure, and the birefringence may owe something to that order.", "The remaining notes are on the crystal's structure and ground state.", "A non-collinear magnetic order, of which none was calculated, is likely to be lower.", "Without a U, the gap in r²SCAN of a compound with moments on an open d shell can be several times too narrow."]}, "run_times": {"this_property": ["HSE06 single point with band energies (32 atoms, 18 k-points, bands at 8 k-points, spin-polarised): 2.4 min on 32 vCPUs (AMD EPYC).", "r²SCAN single point with independent-particle optics, 2 runs (32 atoms, 144 k-points, spin-polarised): 2.2 min (1 k-point for the optics, 123 empty bands) and 55 min (188 empty bands) on 16 vCPUs (AMD EPYC).", "Together these used 16 vCPU-hours."]}}